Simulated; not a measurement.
{"formula": "Tl3Sc2PuS6", "space_group": "C2/m", "property": "relaxed structure and formation energy", "method": {"name": "r²SCAN", "program": "dft", "known_error": "On compounds of Pa to Cm in our tests, with or without rVV10, it missed over 50 measured formation enthalpies by 0.07 to 0.08 eV per atom and 147 volumes by 2.2% on average."}, "notes": ["A learned potential took the relaxation's first steps, and DFT finished it. No distortion of lower symmetry was looked for, except any that an order of spins or orbitals brings, so the crystal may be unstable against one.", "The values with spin–orbit coupling rest on a further run, with no atom moved and the spins started along c. All the others leave it out. With Pa to Cm we haven't tested the coupling's effect on the formation energy against measurement, and it can differ much between functionals and between programs.", "The hull is built from a list of measured and predicted phases of these elements, in the same method. Most of those were relaxed by a learned potential and then loosely by DFT, which in a few left the potential's cell as it was.", "In our tests the cohesive energies of 22 transition metals missed by 0.4 eV per atom on average, and a compound carries its elements' errors in proportion.", "In our tests the cohesive energies of Th to Cm missed by up to 1 eV per atom.", "Without spin–orbit coupling, which lowers free atoms of Tl, Pb, Bi and Po, the cohesive energy is too high.", "The density takes Pu's mass number as 244.", "A label such as Tl1 counts that element's sites, in the structure's order.", "Our list of phases has no other structure of this formula, so none was compared.", "A partly filled 5f shell has several states in r²SCAN, and a calculation can end in one that is up to 0.1 eV per atom above the lowest, with another gap and another ranking of the magnetic orders.", "The moments on plutonium are the spins alone, without the orbital moment, which opposes the spin and is usually as large or larger. The real moments on plutonium, and their order, may be quite different, or they may vanish. With five 5f electrons plutonium's real moment is about 1 μB at most, and with six it is zero, so a larger spin here doesn't mean a larger real moment.", "Plutonium has no stable isotope, so this crystal is radioactive.", "With spin–orbit coupling a gap in r²SCAN is usually too narrow, so it needn't be nearer the real one than the gap without.", "r²SCAN can choose the wrong magnetic order, or give one to a crystal that really has none."], "caution": "Some of these results are doubtful; see the notes after them.", "structure": {"cell": {"a": 6.797, "b": 11.695, "c": 7.78, "beta": 106.75}, "sites": [["Tl", "2a", 0, 0, 0], ["Tl", "4g", 0, 0.3361, 0], ["Sc", "4h", 0, 0.1664, 0.5], ["Pu", "2d", 0, 0.5, 0.5], ["S", "4i", 0.211, 0, 0.6896], ["S", "8j", 0.2403, 0.3243, 0.6933]], "relaxed_in": "r²SCAN", "before_relaxation": {"source": "a calculated one from the Alexandria database", "space_group": "C2/m", "cell": {"a": 6.774, "b": 11.719, "c": 7.803, "beta": 106.79}, "sites": [["Tl", "2a", 0, 0, 0], ["Tl", "4g", 0, 0.3356, 0], ["Sc", "4h", 0, 0.1668, 0.5], ["Pu", "2d", 0, 0.5, 0.5], ["S", "4i", 0.2148, 0, 0.6892], ["S", "8j", 0.2381, 0.3258, 0.6919]]}}, "values": {"formation_energy_eV_per_atom": -1.567, "energy_above_hull_meV_per_atom": 11, "cohesive_energy_eV_per_atom": 4.51, "band_gap_eV": 0.92, "gap_is_direct": true, "least_direct_gap_eV": 0.92, "density_g_per_cm3": 6.39, "volume_Å3_per_atom": 24.67, "magnetic_order": "antiferromagnetic", "kind_of_order_is_decided_in_this_method": false, "net_moment_μB_per_formula_unit": 0.0, "formation_energy_with_spin_orbit_eV_per_atom": -1.524, "band_gap_with_spin_orbit_eV": 0.73, "dimensions_of_bonding": 3, "is_polar": false, "nearest_neighbours_Å": {"Sc–S": 2.61, "Pu–S": 2.78, "Tl–S": 3.14}, "neighbours": {"Tl1": "6 S (2 at 3.14 and 4 at 3.26 Å)", "Tl2": "6 S (2 at 3.15 and 4 at 3.26 Å)", "Sc": "6 S (2 at 2.61 and 4 at 2.63 Å) [ScS₆ octahedron, angles 83 to 93°]", "Pu": "6 S at 2.78 Å [PuS₆ octahedron, angles 84 to 96°]", "S1": "2 Sc at 2.61 Å, 1 Pu at 2.78 Å and 3 Tl (1 at 3.14 and 2 at 3.26 Å)", "S2": "2 Sc at 2.63 Å, 1 Pu at 2.78 Å and 3 Tl (1 at 3.15 and 2 at 3.26 Å)"}, "shortest_distances_of_other_pairs_Å": {"Tl–Tl": 3.83, "Sc–Sc": 3.89, "Sc–Pu": 3.9}, "lowest_mixture_of_other_formulas": [{"formula": "TlScS2", "space_group": "P6_3/mmc", "share_of_atoms": 0.667, "formation_energy_eV_per_atom": -1.594, "structure_is_from": "the Materials Project"}, {"formula": "TlPuS2", "space_group": "R-3m", "share_of_atoms": 0.333, "formation_energy_eV_per_atom": -1.547, "structure_is_from": "Alexandria"}], "energy_above_that_mixture_meV_per_atom": 11}, "notes_on_the_results": {"notes": ["The lowest orders that were compared lie within 1 meV per magnetic atom of each other, so in this method the crystal would order only below about 10 K, if at all, unless other pairs of spins couple more strongly.", "Through its 6 S, each Tl shares edges with 6 Tl, 4 Sc and 2 Pu, and corners with 4 Sc and 2 Pu. Through its 6 S, Sc shares edges with 6 Tl, 3 Sc and 3 Pu, and corners with 6 Tl. Through its 6 S, Pu shares edges with 6 Tl and 6 Sc, and corners with 6 Tl.", "The formation energy is relative to hcp Tl, hcp Sc (ferromagnetic in r²SCAN, unlike the real metal; the moments lower that metal by about 40 meV per Sc atom), distorted δ-Pu (not its usual form, antiferromagnetic in r²SCAN, unlike the real metal) and orthorhombic S₈.", "The magnetic order is undecided, since the lowest states are too close to rank with confidence.", "The gap depends on the order: in r²SCAN and on the same k-points, another state, with a net moment of 5.0 μB per formula unit, has a gap that is 0.12 eV narrower.", "Its gap is called direct or indirect in the zone of the magnetic cell, which is twice as large as the crystal's primitive cell and folds its bands. r²SCAN puts the filled 5f levels of plutonium too high and the empty ones too low, so the real gap may be much wider than r²SCAN's.", "Spin–orbit coupling changes the gap by at most a third, and on average narrows the direct gaps by under a third of the least one, so the bands are taken not to be inverted by it."]}, "run_times": {"relaxation_and_ground_state": ["The learned potential PET-OMat, first guess at the structure, which DFT may not use (12 atoms): 7 s on 4 vCPUs (AMD EPYC).", "r²SCAN single point, 2 runs (12 atoms, spin-polarised): 29 s (32 k-points) and 33 s (63 k-points, light settings) on 4 vCPUs (AMD EPYC).", "r²SCAN single point, 10 runs (spin-polarised): from 12 s (12 atoms, 80 k-points, light settings) to 46 s (24 atoms, 40 k-points, light settings) on 16 vCPUs, summing to 4.5 min.", "r²SCAN relaxation, 2 runs (12 atoms, spin-polarised): 46 s (180 k-points, 2 steps) and 67 s (63 k-points, 9 steps) on 16 vCPUs.", "r²SCAN relaxation (24 atoms, 90 k-points, spin-polarised, 2 steps): 25 min on 32 vCPUs (Intel Xeon).", "r²SCAN relaxation, with its SCF unconverged (24 atoms, 90 k-points, spin-polarised): 3.0 min on 16 vCPUs (AMD EPYC).", "r²SCAN single point with band energies, 3 runs (24 atoms, spin-polarised): from 3.6 min (24 k-points, bands at 14 k-points) to 47 min (90 k-points, bands at 67 k-points) on 16 vCPUs, summing to 91 min.", "r²SCAN+SOC single point with band energies, 2 runs (24 atoms, 24 k-points): 18 min (bands at 14 k-points) and 45 min (with a search for the band edges over many further k-points) on 16 vCPUs (AMD EPYC).", "Together these used 57 vCPU-hours."]}}